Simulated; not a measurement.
{"formula": "MnH3C7O3", "space_group": "P-1", "property": "electric field gradients and quadrupole couplings", "method": {"name": "r²SCAN+rVV10", "program": "dft", "known_error": "In our tests on 74 crystals, 83 quadrupole couplings of various elements lay typically 10% from the measured ones, and within 25% four times in five, though small ones can be far off."}, "notes": ["The gradients are for atoms at rest. Vzz is the tensor's principal value of largest size. A coupling is the size of eQVzz/h, for the isotope's tabulated quadrupole moment Q (Stone, IAEA, INDC(NDS)-0833, 2021). A site's number counts its element's sites in the structure's order.", "Our tests had no ²H. Where water or a CH₃, NH₃ or NH₄ group turns, a measured coupling is an average, and can be far smaller.", "The remaining notes are on the crystal's structure and ground state.", "In a crystal of molecules, the gap in r²SCAN+rVV10 was typically 35 to 45% narrower than by G₀W₀ in our tests."], "caution": "Some of these results are doubtful; see the notes after them.", "values": {"sites": {"Mn": {"Vzz_1e21_V_per_m2": 8.56, "asymmetry": 0.54, "Vzz_axis": "at 35° to its shortest bond (to C)", "isotope": "55Mn", "quadrupole_coupling_size_MHz": 68.3, "highest_NQR_line_MHz": 19.5}, "H1": {"Vzz_1e21_V_per_m2": 3.0, "asymmetry": 0.06, "isotope": "2H", "quadrupole_coupling_size_MHz": 0.207, "highest_NQR_line_MHz": 0.159}, "H2": {"Vzz_1e21_V_per_m2": 2.9, "asymmetry": 0.03, "isotope": "2H", "quadrupole_coupling_size_MHz": 0.2, "highest_NQR_line_MHz": 0.152}, "H3": {"Vzz_1e21_V_per_m2": 2.97, "asymmetry": 0.06, "isotope": "2H", "quadrupole_coupling_size_MHz": 0.205, "highest_NQR_line_MHz": 0.157}, "C1": {"Vzz_1e21_V_per_m2": 1.65, "asymmetry": 0.89}, "C2": {"Vzz_1e21_V_per_m2": 2.71, "asymmetry": 0.29}, "C3": {"Vzz_1e21_V_per_m2": 3.0, "asymmetry": 0.37}, "C4": {"Vzz_1e21_V_per_m2": 1.77, "asymmetry": 0.89}, "C5": {"Vzz_1e21_V_per_m2": -6.26, "asymmetry": 0.1}, "C6": {"Vzz_1e21_V_per_m2": -6.44, "asymmetry": 0.1}, "C7": {"Vzz_1e21_V_per_m2": -6.46, "asymmetry": 0.08}, "O1": {"Vzz_1e21_V_per_m2": -1.03, "asymmetry": 0.34, "isotope": "17O", "quadrupole_coupling_size_MHz": 0.636, "highest_NQR_line_MHz": 0.187}, "O2": {"Vzz_1e21_V_per_m2": 1.11, "asymmetry": 0.44, "isotope": "17O", "quadrupole_coupling_size_MHz": 0.685, "highest_NQR_line_MHz": 0.199}, "O3": {"Vzz_1e21_V_per_m2": 1.0, "asymmetry": 0.23, "isotope": "17O", "quadrupole_coupling_size_MHz": 0.618, "highest_NQR_line_MHz": 0.183}}}, "structure": {"cell": {"a": 6.597, "b": 6.837, "c": 8.13, "alpha": 74.3, "beta": 77.5, "gamma": 65.68}, "sites": [["Mn", "2i", 0.1694, 0.3657, 0.2203], ["H", "2i", 0.031, 0.0679, 0.1257], ["H", "2i", 0.2335, 0.7044, 0.637], ["H", "2i", 0.2655, 0.2878, 0.7358], ["C", "2i", 0.0114, 0.7605, 0.8817], ["C", "2i", 0.0492, 0.3919, 0.9766], ["C", "2i", 0.1552, 0.6368, 0.7567], ["C", "2i", 0.1692, 0.4163, 0.8063], ["C", "2i", 0.2116, 0.1896, 0.4228], ["C", "2i", 0.2458, 0.5574, 0.2784], ["C", "2i", 0.4442, 0.2121, 0.1338], ["O", "2i", 0.2375, 0.0705, 0.5549], ["O", "2i", 0.2918, 0.6802, 0.3214], ["O", "2i", 0.3823, 0.8887, 0.9281]], "relaxed_in": "r²SCAN+rVV10", "starting_structure": "a measured one from the Crystallography Open Database"}, "ground_state": {"method": "r²SCAN+rVV10", "program": "dft", "energy_above_hull_meV_per_atom": 383, "magnetic_order": "none"}, "notes_on_the_results": {"notes": ["By Löwdin's projections, Mn's d orbitals hold 5.97 electrons, and dxy + dx²−y² − (dxz + dyz)/2 − dz² is +0.26, with z along the axis of Vzz. These counts move charge from anions to cations, so they compare only between sites with like neighbours, and to about 0.03 electron. A positive imbalance makes Vzz more positive, but uneven p orbitals, which aren't counted, often outweigh it.", "Where the asymmetry is near 1, Vzz's sign and axis say little.", "The remaining notes are on the crystal's structure and ground state.", "Its volume ends 6% smaller than in the measured structure from which it began. The calculation leaves out thermal and zero-point expansion."]}, "run_times": {"this_property": ["r²SCAN+rVV10 single point with electric field gradients (28 atoms, 120 k-points): 19 s on 16 vCPUs (Intel Xeon).", "r²SCAN+rVV10 single point (28 atoms, 120 k-points): 21 s on 16 vCPUs (AMD EPYC).", "Together these used 11 vCPU-minutes."]}}